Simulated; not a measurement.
{"formula": "AuV2O6", "space_group": "C2/c", "property": "magnetic ordering temperature, exchange couplings and magnons", "method": {"name": "r²SCAN linear response, with a classical Monte Carlo", "program": "The DFT code and UppASD 6.0.2", "known_error": "On insulators it came within a fifth of the measured ordering temperature for 10 of 16 in our first test, but within a quarter for only 3 of 11 in a second, where it gave 0.5 to 5 times the measured one."}, "notes": ["These values belong to the calculated collinear order, which may well not be the real one, and another order would have others.", "The spins are turned slightly, with all the electrons free to relax, and the energy is mapped on E = −Σ J e·e over pairs of unit vectors, so a positive J favours parallel spins.", "The response is on a k-mesh of 72 points, with 372 empty bands and a smearing of 0.05 eV.", "The response leaves out the U with which the crystal was relaxed.", "The model leaves out anisotropy, which can hold a collinear order against a small gain.", "The Curie–Weiss temperature is much rougher than an ordering temperature, and can have the wrong sign where couplings compete.", "A coupling's neighbours are the number of such pairs that an atom of its first site has, on average.", "With the same couplings, quantum spins S would have mean-field and Curie–Weiss temperatures (S + 1)/S times as large as these classical ones.", "The values leave out spin–orbit coupling.", "The remaining notes are on the crystal's structure and ground state.", "r²SCAN+U can choose the wrong magnetic order, or give one to a crystal that really has none."], "caution": "Some of these results are doubtful; see the notes after them.", "values": {"neel_temperature_K": null, "mean_field_temperature_K": null, "curie_weiss_temperature_K": -142, "model_keeps_the_order": false, "magnon_bandwidth_meV": null, "mean_spins_with_what_they_induce_μB": {"Au": 0.64}, "chief_couplings": [{"pair": "Au–Au", "distance_Å": 4.14, "neighbours": 2, "spins": "parallel", "J_meV": -0.22}, {"pair": "Au–Au", "distance_Å": 5.54, "neighbours": 2, "spins": "opposed", "J_meV": -19.9}, {"pair": "Au–Au", "distance_Å": 10.85, "neighbours": 2, "spins": "parallel", "J_meV": 3.0}]}, "structure": {"cell": {"a": 12.216, "b": 8.086, "c": 5.919, "beta": 117.43}, "sites": [["Au", "4e", 0, 0.1793, 0.25], ["V", "8f", 0.2246, 0.3964, 0.2287], ["O", "8f", 0.1248, 0.1444, 0.6274], ["O", "8f", 0.1531, 0.2121, 0.1857], ["O", "8f", 0.178, 0.4865, 0.923]], "relaxed_in": "r²SCAN+U (U = 1 eV on V)", "starting_structure": "a calculated one from the Alexandria database"}, "ground_state": {"method": "r²SCAN+U", "program": "dft", "energy_above_hull_meV_per_atom": 93, "magnetic_order": "antiferromagnetic"}, "notes_on_the_results": {"notes": ["In this calculation it is an insulator, with a gap of 0.36 eV. That is judged on a k-mesh, between whose points so narrow a gap may close.", "All of one atom's couplings add up to: Au +40.8 meV. In such a sum each counts as positive where it favours this order. The model fades them out between 7 and 14 Å, and each sum is of the faded ones, though the chief couplings are given whole. In the model, parallel spins lie 39 meV per spin above this order, with the structure held.", "Cooled in UppASD, the model ends in another collinear order, 1.5 meV per spin below this order. That gain is 6.7% of the cooled state's energy. In that state the Au–Au pairs at 7.32 Å that are opposed in this order have a mean cosine of +1.00, and the Au–Au pairs at 7.44 Å that are opposed in this order have a mean cosine of +1.00.", "In a classical Monte Carlo (UppASD) the cooled state orders at 43 K, against 169 K in mean field. Since that state isn't the collinear order that was calculated, neither of its temperatures is given as a value. Its couplings of over a twentieth of the strongest join the spins only into chains. The Monte Carlo's figure then rests on what little holds the order together, and on the shape of the sample that was simulated, so it isn't given as a value. Whether and where the real crystal orders would also depend on quantum fluctuations and on the anisotropy, which is left out.", "The remaining notes are on the crystal's structure and ground state.", "Another structure of this formula, one built by analogy with a form of CuV₂O₆, in space group P-1, lies 41 meV per atom below the crystal.", "The ground state's band edges weren't searched for again with spin–orbit coupling, so its gap with that may be too wide.", "The crystal has moments on Au, which has no U, and in our tests on such compounds the gap in r²SCAN+U was typically a third of HSE06's."]}, "run_times": {"this_property": ["r²SCAN single point (36 atoms, 36 k-points, spin-polarised, light settings): 13 s on 16 vCPUs (Intel Xeon).", "r²SCAN single point with exchange couplings (36 atoms, 72 k-points, spin-polarised): 42 min on 32 vCPUs (Intel Xeon).", "UppASD, classical Heisenberg Monte Carlo temperature scan with the model's ground state (4 spins and 172 couplings per cell, supercells of some thousands of spins): 28 s on 16 vCPUs (AMD EPYC).", "Together these used 22 vCPU-hours."]}}